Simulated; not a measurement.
{"formula": "SrZrF6", "space_group": "Fm-3m", "property": "refractive index and optical absorption", "method": {"name": "r²SCAN by independent particles, moved to HSE06's gap, without excitons, local fields, phonons or spin–orbit coupling", "program": "dft", "known_error": "In our tests on 54 crystals with direct gaps over 1.2 eV, it missed the refractive index measured below the gap by 3% on average, while Abbe numbers were about a quarter too high, and absorption near the edge was often only half the measured."}, "notes": ["The onsets rest on HSE06's gap, which is too narrow in such halides, and leave out excitons, which lower a real edge and so take back part of that error. In our tests on five, that gap lay from 1.5 eV under the measured edge of absorption to 0.3 above it.", "The remaining notes are on the crystal's structure and ground state.", "The gap of a halide in r²SCAN is typically 25 to 35% too narrow, by our tests."], "caution": "The crystal's structure or ground state is in some doubt; see the notes after the results.", "structure": {"cell": {"a": 8.864}, "sites": [["Sr", "4a", 0, 0, 0], ["Zr", "4b", 0.5, 0.5, 0.5], ["F", "24e", 0.2726, 0, 0]], "relaxed_in": "r²SCAN", "starting_structure": "a calculated one from the Open Quantum Materials Database"}, "values": {"refractive_index_at_long_wavelengths": 1.36, "electronic_permittivity": 1.84, "refractive_index_at_589_nm": 1.36, "abbe_number": 82, "onset_of_direct_absorption_at_1_per_μm_eV": 9.51, "onset_above_band_gap_eV": 0.17, "onset_of_direct_absorption_at_10_per_μm_eV": 9.78, "direct_absorption_at_589_nm_per_μm": 0, "efficiency_of_an_ideal_solar_cell_0.5_μm_thick_by_direct_absorption_percent": 0.0}, "ground_state": {"method": "r²SCAN", "program": "dft", "energy_above_hull_meV_per_atom": 58, "magnetic_order": "none"}, "notes_on_the_results": {"notes": ["Every transition is moved up by 1.54 eV, which makes the least direct gap 9.34 eV, as in HSE06. That is also its band gap.", "The transition across r²SCAN's least direct gap, at Γ, is forbidden or nearly so: its Kane energy 2|p|²/m is under 0.01 eV. The first transition at that point whose mean Kane energy is 1 eV or more lies 0.46 eV higher.", "Up to 16 eV, the mean ε₂, smoothed by 0.1 eV, has peaks of 5.4 at 10.0 eV and 3.6 at 13.6 eV.", "The remaining notes are on the crystal's structure and ground state.", "The crystal lies 58 meV per atom above another structure of this formula, one from the Materials Project in space group Cmme."]}, "run_times": {"this_property": ["HSE06 single point with band energies (8 atoms, 3×3×3 k-mesh, bands at 3 k-points): 5 s on 16 vCPUs (AMD EPYC).", "r²SCAN single point with independent-particle optics (8 atoms, 5×5×5 k-mesh, 84 bands, k·p interpolation between the k-points): 19 s on 4 vCPUs (AMD EPYC).", "r²SCAN single point with independent-particle optics (8 atoms, 5×5×5 k-mesh, 1 k-point for the optics, 37 empty bands): 4 s on 4 vCPUs (AMD EPYC).", "Together these used 2.9 vCPU-minutes."]}}